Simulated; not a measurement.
{"formula": "SrPtSn2", "space_group": "Immm", "property": "orbital make-up of the electronic states", "method": {"name": "r²SCAN, with Löwdin's projections of the states", "program": "our DFT code", "known_error": "In our tests on 61 crystals, our DFT code and VASP agreed within 0.05 eV on a centre and 1 point on a share nine times in ten, but another choice of orbitals often changes a share by 10 to 60% of itself, and typically moves a centre by 0.1 eV, or by 0.3 for an early metal's d and 0.7 for a metal's p."}, "notes": ["Our DFT code projects the states on free atoms' orbitals, made orthogonal by Löwdin's method, and our own script averages over energy, so counts and shares are approximate.", "A shell's centre is the mean energy of the middle 80% of its filled states, over all its element's atoms, and its marks are the means around their 10% and 90% points. Its count includes its share of the bonds, so a formally empty shell has one too.", "Energies are from the Fermi level, and states are counted down to −12 eV, or −17 for Sn 5s and Sn 5p. A shell may have gaps between its marks, so its centre is a mean and needn't be a level. Weight in a distant band can pull a mark far out, and the centre too.", "Densities of states are of both spins, and are converged to about 5%, except beside narrow peaks and in dips. Those at the Fermi level are averaged over about 0.1 eV, so beside a steep edge they take in its tail.", "The rest of the states lies in shells that aren't named, such as most elements' outer s, or in no orbital, as between the atoms. Most metals' empty p shells aren't projected on, so their neighbours' counts and shares take in part of that weight.", "The empty d shell of Sr is projected on for the shares, and not for the counts.", "The d shell of Sr is wide enough to take in part of the neighbours' states, so its weight at the Fermi level can be too high.", "These states are calculated without spin–orbit coupling, which would split Pt 5d and Sn 5p."], "values": {"filled_shells": {"Pt 5d": {"electrons_per_atom": 9.1, "centre_eV": -3.48, "lower_mark_eV": -4.8, "upper_mark_eV": -2.0}, "Sn 5s": {"electrons_per_atom": 1.5, "centre_eV": -7.41, "lower_mark_eV": -9.5, "upper_mark_eV": -2.3}, "Sn 5p": {"electrons_per_atom": 3.0, "centre_eV": -2.76, "lower_mark_eV": -6.2, "upper_mark_eV": -0.6}}, "states_at_the_fermi_level_per_eV_per_atom": 0.35, "mean_states_per_eV_per_atom_in_ranges_from_the_fermi_level": {"−1.5 to 0 eV": 0.52, "−0.3 to 0 eV": 0.35, "0 to 0.3 eV": 0.35, "0 to 1.5 eV": 0.31}, "shares_at_the_fermi_level_percent": {"Sn 5p": 49, "Sr 4d": 25, "Pt 5d": 14, "Sn 5s": 5, "the rest": 7}, "states_at_the_fermi_level_per_eV_per_atom_of_its_element": {"Sr 4d": 0.36, "Pt 5d": 0.2, "Sn 5s": 0.033, "Sn 5p": 0.35}}, "structure": {"cell": {"a": 4.789, "b": 9.664, "c": 17.607}, "sites": [["Sr", "4g", 0, 0.2422, 0], ["Sr", "4i", 0, 0, 0.2049], ["Pt", "8l", 0, 0.2526, 0.3499], ["Sn", "4i", 0, 0, 0.4155], ["Sn", "4j", 0.5, 0, 0.079], ["Sn", "8l", 0, 0.3436, 0.1969]], "relaxed_in": "r²SCAN", "starting_structure": "a calculated one from the Alexandria database"}, "ground_state": {"method": "r²SCAN", "program": "our DFT code", "energy_above_hull_meV_per_atom": 10, "magnetic_order": "none"}, "notes_on_the_results": {"notes": ["Within 1.5 eV of the Fermi level the density of states, per eV and atom and averaged over about 0.1 eV, is highest (0.65) at −1.10 eV. Within 1.5 eV of the Fermi level it is lowest (0.26) at +1.35 eV.", "The remaining notes are on the crystal's structure and ground state.", "The crystal lies 10 meV per atom above another structure of this formula, one built by analogy with a form of SrNiSn₂, in space group Cmcm."]}, "run_times": {"this_property": ["Our DFT code, r²SCAN single point with density of states, 2 runs (16 atoms, 8×8×8 k-mesh, 14×14×14 k-mesh for the density of states): 4.1 to 5.5 min each on 16 vCPUs (Intel Xeon).", "Of these, the runs added for the analysis of the shells (methods run: r²SCAN) used 65 vCPU-minutes.", "Of these, the runs added for the analysis of the Fermi level (methods run: r²SCAN) used 89 vCPU-minutes.", "A calculation may also rest on runs that weren't added for it."]}}